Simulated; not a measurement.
{"material": "MnAs on CdSe(000-1)", "family": "semiconductors under one contact", "design": {"semiconductor": "CdSe", "face": "(000-1)", "contact": "MnAs"}, "method": "Our DFT code. The contact is strained by up to 7% to fit the semiconductor's face, in up to eight orientations. For each, the learned potential PET-MAD searches where the two crystals end and how their outer atoms lie. Cells are ranked by its interface energy plus its energy for straining 1 nm of the contact. The lowest four, of those within 0.4 J/m² of the lowest, are relaxed in r²SCAN with PAW at 480 eV. Each alternates semiconductor and contact, with no vacuum and two interfaces, which are searched separately. Unless the face is polar, its barrier is the mean of the two. The electrostatic potential in the semiconductor's middle places the bulk's HSE06 band edges against r²SCAN's Fermi level, and the result is the mean over the cells. A cell's k-mesh is shifted to leave out the zone's centre and its other high-symmetry points, so that r²SCAN's narrow gap holds the Fermi level back less. VASP supplied the edges' small steps from the k-mesh to the true extrema, and the valence edge's rise by spin–orbit coupling.", "check_against_measurements": {"summary": "The calculated electron barriers were compared with 84 published values, for cleanly laid metals and a few silicides on 16 semiconductors, and their difference between two semiconductors under one contact was 0.42 eV off (root mean square), or 0.38 eV without two partly finished cases. Diamond, SiC, GaN and ZnO were then set aside, as their barriers had been 0.6 to 1.2 eV off in separate checks of changing the contact, and on the other eleven it was 0.30 eV off, against 0.58 eV for predicting none, with barriers that were 0.16 eV too low on average, and nearly 0.4 eV on ZnS, ZnTe and CdTe. The difference between two contacts on one III–V crystal was worse than predicting none, and so was that between two nitrides or other such compounds on Si or Ge. On Ge, counting a later comparison, six of the seven contacts that were calculated under 0.35 eV measure 0.49 to 0.60. The ordered alloys, InAs, GaSb, AlSb, AlP, BP, BAs, BeTe, CdSe, the polar faces of CdS, compound contacts on any of these but Si and Ge, hole barriers, interface energies and the effect of changing the face are unchecked.", "properties": {"electron barrier": {"bar": "missed, with an error in a change of 0.42 eV, against a bar of 0.40 and 1.50 for predicting no change, once two partly finished cases are counted", "least_change_taken_as_resolved": "0.45 eV"}}, "failed": {"a barrier's change between two contacts on one III–V crystal": "an error in a change of 0.22 eV, against a bar of 0.40 and 0.17 for predicting no change", "a barrier's change between two nitrides or other such compounds on Si or Ge": "an error in a change of 0.36 eV, against a bar of 0.40 and 0.26 for predicting no change"}}, "no_result": "1 of its 1 cells gave no result, as their electrons didn't reach self-consistency, their distances or energies were impossible, or their runs were lost.", "run_times": ["structure search with the learned potential PET-MAD (93 atoms): 650 s on 16 vCPUs (AMD EPYC)."]}